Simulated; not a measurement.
{"film": "amorphous In–Zn oxide (In:Zn = 1:2)", "defect": "an oxygen vacancy", "series": "Oxygen vacancies in amorphous In–Zn oxide (In:Zn = 1:2), from site to site", "method": "Plane-wave PAW DFT in our DFT code, at the one k-point (¼, ¼, ¼) and at the film's own fixed lattice. r²SCAN found the structures, with the middle of a smooth cutoff at 330 eV in the searches and then at 540 eV. HSE06, DD-PBE0 and HISS are single points at those structures, at 510 eV. DD-PBE0 has 1/ε∞ = 0.249 of exact exchange, by the film's calculated ε∞, and HISS is a double range-separated hybrid. An even number of electrons was relaxed without spin, and then tested for a lower magnetic state in r²SCAN, but in the hybrids only at saddles with a narrow gap. \"HSE06, relaxed\" is no single point, but has each structure converged again in HSE06. At each charge DFT relaxed starting structures about the site, and for a full shell that stayed there a learned potential proposed more. The lowest form at the site was taken, which needn't be the lowest in the cell. Where hops were searched, it then settled, step by step, into any lower minimum that it reaches with its electrons kept, either over less than 0.2 eV or, if that minimum is no hop away, by a way no higher than its lowest hop. Values are for the settled form unless they say otherwise. A vacancy lies at that O site of the perfect film which is left over when all O are matched to those by the least movement, so it can move while trapped electrons stay on some of the same metals. An ionised one often settles at another site, and its main level then includes that move. Annealing, which wasn't done, would let an ionised one find lower sites and the glass close up further about it, and so raise its levels. A formation energy has the Fermi level at the conduction edge, counts O from ½O₂ and H from ½H₂ at rest, and has Kumagai and Oba's correction for a charge's images. A level (q/q′) is the Fermi level at which those charges tie. Levels are counted from the same method's conduction edge in the perfect cell, with its atoms at rest, so a negative one is in the gap and a positive one in the band. That edge is at Γ, from a 2×2×2 mesh. Electrons that spread over more than a quarter of the atoms are the band's, and give no value. Atoms' shares and charges, lengths and harmonic wavenumbers are r²SCAN's. A free energy adds the ideal gas and three modes for each atom that comes or goes, and no other change in the film's vibrations or edges. To see whether the glass itself had relaxed, each full shell's form was undone, with any missing O put back in the best of up to 25 holes. A form one hop away wasn't, and may include such a gain. It's the end of one of the lowest few hops, and others may end lower. In, Ga and Zn count as bonded to O within 2.65, 2.35 and 2.5 Å, and to H within 2.45, 2.2 and 2.25. A bond to O is broken or made if it passes that by 0.15 Å on both sides. Coordinates are in Å from the O, the vacant site, the H or the middle of two H.", "film's_making": "The film is modelled by 7 cubic, periodic and stoichiometric cells of 156 atoms, with no surface and no hydrogen of their own. A learned potential cooled each from a melt, at 10 K/ps from 1,900 to 700 K, at no pressure. 1 more of this film's cells was dropped for beginning to crystallise. r²SCAN relaxed the cells to zero pressure, though a cube keeps a shear stress of about 1 GPa, and aged them: it put a vacancy (neutral, and +2) or a proton at each O, or a hydride beside each metal atom, relaxed, undid that and relaxed again, and kept any form that was over 0.04 eV lower with no O–O or metal–metal bond. A wider search can still find lower ones. A sputtered or ALD film isn't made so, and its structure may differ.", "known_errors": "At 34 sites r²SCAN's search was repeated with twice the effort and another seed. Of their 60 forms, 49 kept their energy within 0.05 eV. Seven came out lower, by up to 0.4 eV (about 30% of r²SCAN's gap), and four higher, by up to 0.75. Forms in five compositions were relaxed again in cells eight times as large, in r²SCAN at the lower cutoff and with no new search. Some bare vacancies then gave their electrons to the band, and fell by 0.4 to 1.5 eV (30% of r²SCAN's gap or more), so the small cell can hold forms that a film wouldn't. They were all three neutral ones whose filled level lay within 0.3 eV of the conduction edge, three of 13 from there to 0.7, and seven of nine at +1 within 0.6, but none of 13 deeper forms. With electrons kept at the defect, 39 levels moved by 0.05 eV (root mean square; 4% of that gap), and 81 formation energies by 0.06, but 20 others, in which more than five atoms move over 0.5 Å, by 0.18 (15%). At the same structures, 16 r²SCAN levels differed in VASP by 0.04 eV, and 40 formation energies by 0.07 (root mean squares; 3 and 5% of the gap). From each method's conduction edge, 29 levels lay on average 0.57 eV higher in r²SCAN than in the RPA with G₀W₀'s edge, and 0.40 higher in HSE06 (19 and 14% of G₀W₀'s gap). DD-PBE0's and HISS's differed from the RPA's by 2 and 5% of it (root mean squares), though their gaps are 17% wider. Where the ionised vacancy barely stays at its site, how far it settles depends on the search. ", "lab_check": "We found no measured thermodynamic level or formation energy of this defect in an amorphous film, so those and their trends with composition are unchecked. In crystalline ZnO, each method makes the vacancy deep, with no stable +1 charge, as is observed. Its filled level's depth there was 32% (1.0 eV) less than its absorption peak's energy in HSE06, which misses our bar of 0.8 eV, and 9 to 11% less in DD-PBE0 and HISS. With no bar set, 53 neutral vacancies' filled levels in amorphous InGaZnO₄ were compared with the mean optical depths of states in two sorts of transistor, which were put down to vacancies only by comparison with DFT. On average HSE06's were 17 and 31% too shallow, DD-PBE0's 36 and 13% too deep, and HISS's within 15%. HSE06's gap of amorphous InGaZnO₄ is 21% under measured ones, and DD-PBE0's and HISS's are 8 to 9% over.", "cell": {"atoms": "In24 Zn48 O84", "side_Å": 12.53, "film's_density_g/cm³": 6.17}, "site": "cell 2, site 115 (In3Zn), an O that was chosen at random, apart from its cell's others", "that_O_in_the_perfect_film": {"its_metals_(and_how_many_O_each_has)": "Zn at 1.99 Å (4 O), In at 2.17 Å (6 O), In at 2.19 Å (6 O), In at 2.35 Å (5 O)", "Bader_charge_e": -1.31, "electron's_potential_energy_over_the_mean_at_O_eV": 0.08, "atoms_within_3.5_Å_xyz": "O 0.00 0.00 0.00; Zn 0.57 -0.18 -1.90; In 0.97 -1.15 1.56; In -0.79 2.01 0.37; In -2.00 -1.14 0.47; O -0.72 -2.36 1.47; O -0.61 2.24 -1.71; O -2.68 0.72 1.09; O -2.20 -1.41 -1.54; O 1.36 2.63 0.75; In 2.82 1.25 -0.21; O 2.75 -0.06 1.42; O 0.37 0.51 3.14; O 2.07 1.17 -2.17; O 1.12 -2.09 -2.29; O -0.61 -0.12 -3.44"}, "cell's_gap_eV": {"r²SCAN": 0.82, "HSE06": 1.93, "DD-PBE0": 2.61, "HISS": 2.83, "HSE06, relaxed": 2.02}, "calculated_static_permittivity_in_the_correction": 14.1, "charges": [{"charge": "+2", "starting_structures": "28, of which 2 went to another place or bonding", "film's_change": {"furthest_move": "In by 1.13 Å", "move_over_0.5_Å": "1 In, 2 O and 1 Zn", "bonds_broken": "2 In–O", "bonds_made": "1 In–O and 2 Zn–O"}, "atoms_within_3.5_Å_xyz": "In 0.93 -1.26 1.75; O -0.69 -2.11 0.90; Zn 0.98 -0.29 -2.33; In -2.41 -1.10 0.44; O 2.53 -0.07 1.33; O -0.56 2.36 -1.63; O -2.18 -1.35 -1.56; In -0.54 3.13 0.27; O -2.83 0.70 1.33; O 1.52 2.76 0.81; O 2.15 1.20 -2.13; In 2.98 1.33 -0.14; O 0.40 0.38 3.28; O 1.13 -2.17 -2.34; O -0.54 0.12 -3.40", "formation_energy_eV": {"r²SCAN": 2.77, "HSE06": 2.88, "DD-PBE0": 3.5, "HISS": 3.84, "HSE06, relaxed": 2.93}, "of_which_the_images'_correction_in_r²SCAN_eV": 0.41, "a_lower_form_one_hop_away": {"hop": "the vacancy moves", "barrier_in_r²SCAN_eV": 0.32, "formation_energy_eV": {"r²SCAN": 0.87, "HSE06": 1.1, "DD-PBE0": 1.71, "HISS": 2.04, "HSE06, relaxed": 1.17}}}, {"charge": "+1", "starting_structures": "5, of which 5 gave electrons to the conduction band", "no_form": "r²SCAN found none here, and the hybrids weren't tried."}, {"charge": "0", "starting_structures": "39, of which 28 gave electrons to the conduction band", "trapped_electrons": {"of_the_highest_filled_level": "In with 3 O has 21% (and gains 0.80 e), Zn with 3 O has 11% (and gains 0.26 e)", "closest_of_those_metals": "In–Zn at 2.77 Å, against 3.63 in the perfect film"}, "film's_change": {"furthest_move": "In by 1.17 Å", "move_over_0.5_Å": "2 In, 2 O and 2 Zn", "bonds_broken": "2 In–O and 2 Zn–O", "bonds_made": "2 In–O and 2 Zn–O"}, "atoms_within_3.5_Å_xyz": "In -1.18 -0.35 0.07; Zn 0.65 -0.16 -1.99; In 1.04 -1.21 1.69; O -0.81 -2.05 1.32; O -2.11 -1.35 -1.51; O -2.70 0.65 1.08; O 2.69 0.01 1.40; O -0.57 2.47 -1.73; In 2.83 1.27 -0.26; In -0.58 3.13 0.21; O 0.33 0.52 3.13; O 1.50 2.76 0.73; O 2.06 1.21 -2.21; O 1.09 -2.10 -2.29", "trapped_electrons'_Kohn–Sham_level_eV": {"r²SCAN": -0.33, "HSE06": -0.89, "DD-PBE0": -1.53, "HISS": -1.37}, "formation_energy_eV": {"r²SCAN": 4.17, "HSE06": 3.89, "DD-PBE0": 3.91, "HISS": 4.31}}], "level_(+2/0)_from_the_conduction_edge_eV": {"r²SCAN": 0.7, "HSE06": 0.51, "DD-PBE0": 0.21, "HISS": 0.23}, "that_level_with_the_lower_forms_one_hop_away_eV": {"r²SCAN": 1.65, "HSE06": 1.4, "DD-PBE0": 1.1, "HISS": 1.13}, "stable_charge_at_the_conduction_edge,_before_any_hop": {"r²SCAN": "+2", "HSE06": "+2", "DD-PBE0": "+2", "HISS": "+2"}, "those_methods_agree_on_it": true, "notes": ["At charge 0, relaxing in HSE06 led to another structure, with a move of 0.6 Å, so that has no value.", "At charge 0, r²SCAN's search found a way under 0.2 eV high on which it gives electrons to the conduction band."], "note_on_the_runs": "A run of rough relaxations has up to four, with the time of all and the steps of the longest.", "run_times": ["rough r²SCAN relaxations of a search, in our DFT code, 36 runs (155 to 156 atoms): 164 to 1,384 s each on 4 vCPUs (AMD EPYC, Intel Xeon).", "relaxations with a learned potential, and not DFT, 2 runs (155 atoms): 7 to 8 s each on one shared H100.", "r²SCAN relaxation and single point, in our DFT code, 3 runs (155 to 156 atoms): 129 to 308 s each on 8 vCPUs (AMD EPYC, Intel Xeon).", "single points in HSE06, DD-PBE0, HISS, with the search for lower states, in our DFT code, 3 runs (155 to 156 atoms): 40 to 65 s each on one H100.", "HSE06 relaxation and single point, in our DFT code, 3 runs (155 to 156 atoms): 25 to 30 s each on one H100.", "the molecule O₂ in each method, in our DFT code (2 atoms): 65 s on one H200.", "r²SCAN force constants by finite differences, in our DFT code (156 atoms): 240 s on 8 vCPUs (Intel Xeon).", "rough r²SCAN relaxations of a search, in our DFT code (156 atoms): 37 s on 8 vCPUs (AMD EPYC).", "single points in r²SCAN, HSE06, DD-PBE0, HISS, with the search for lower states, in our DFT code (156 atoms): 104 s on one H100.", "single points in HSE06, with the search for lower states, in our DFT code (156 atoms): 34 s on one H100."]}